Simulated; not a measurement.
{"formula": "HoCuS2", "space_group": "Pnma", "property": "doping limits", "method": {"name": "r²SCAN supercells of the charged native defects, at one k-point, corrected for their size, and set against HSE06's band edges", "program": "VASP 6.6.1, with our DFT code for the band edges and the permittivity, and pydefect 0.10.1 for the correction", "known_error": "Where two crystals' limits differed by 0.75 eV or more, the one with the lower value had reached the higher measured carrier density in 26 of 26 p-type pairs, mostly against three oxides, and 36 of 47 n-type ones, and in wide gaps the limits can be too hopeful by 0.7 eV or more."}, "notes": ["The limits are from vacancies of Ho, Cu and S; interstitial Ho, Cu and S; the antisites S on Ho, S on Cu, Ho on S, Ho on Cu, Cu on S and Cu on Ho. Net charges are in brackets, with any spin. With its electrons paired, each is taken at its usual charges, or, if it has none, at growing charges of both signs, up to one that is too great for it, and beyond 4 only as far as its ions' full charges lead. Unpaired electrons are tried where one of those states has a level for them. A listed state needn't be the defect's stable one anywhere in the gap, and at a high charge may include carriers that the host traps beside it. The supercell has 64 atoms, and its images lie 10.0 Å apart. There, at one mean-value k-point, away from Γ, VASP relaxed 91 defect structures with PBEsol, and then, with r²SCAN, each defect's best at each charge that it held. A relaxation stops, often at its first step in the second functional, once it is predicted to gain under 4 meV more in the first or 8 meV in the second, and that gain is counted. One that runs out of steps may have up to 50 meV left. The size correction (after Kumagai and Oba) uses a static permittivity of 13.4 to 16.3 by axis.", "A limit is the Fermi level at which the first of these native defects costs nothing, and says nothing of whether a dopant dissolves or is shallow.", "The remaining notes are on the crystal's structure and ground state.", "Ho is calculated as trivalent, with its 4f electrons held in the core, so their moment and levels are left out. Its PAW file is pslibrary's, regenerated with an added f projector that was set by agreement with VASP.", "r²SCAN puts Cu's and Ag's filled d levels too high, so such a compound's gap is typically 0.6 to 1.1 eV too narrow, and can close."], "values": {"host_band_gap_eV": 2.63, "p_type_limit_above_valence_band_eV": 0.39, "n_type_limit_below_conduction_band_eV": 1.25, "growth_for_these_limits": "the best for each doping"}, "structure": {"cell": {"a": 13.345, "b": 3.925, "c": 6.225}, "sites": [["Ho", "4c", 0.1342, 0.25, 0.0009], ["Cu", "4c", 0.4562, 0.25, 0.1225], ["S", "4c", 0.2965, 0.25, 0.258], ["S", "4c", 0.4606, 0.25, 0.7452]], "relaxed_in": "r²SCAN", "starting_structure": "a measured one from the Crystallography Open Database"}, "ground_state": {"method": "r²SCAN", "program": "our DFT code", "energy_above_hull_meV_per_atom": 0, "magnetic_order_without_4f_moments": "none"}, "notes_on_the_results": {"notes": ["Aligned by the mean electrostatic potential, HSE06's valence-band top lies 0.63 eV below r²SCAN's, and its conduction-band bottom 0.09 eV above r²SCAN's, whose gap is 1.90 eV with the supercell's settings. The 4f electrons of Ho are held in the core, so any band edge, level or trapping that they would bring is left out. HSE06 can make a gap this wide too narrow, and both limits too hopeful. In our tests the limits were up to 0.7 eV too hopeful in main-group oxides and nitrides, and the gaps fell shortest in salts, while those of titanates and a tantalate were about right. The chemical potentials are bounded by the crystal's competing phases, calculated in our DFT code with r²SCAN at 0 K. Any lower form of its own formula is ignored.", "p-type limit: 0.39 eV, counted from the valence-band top into the gap. With the Fermi level there, interstitial Cu (+) costs nothing. This is in the growth that favours p-type doping most, with chemical potentials, counted from the elements at 0 K, of −5.56 eV for Ho, −0.26 eV for Cu and −0.31 eV for S, in equilibrium with solid Ho₂S₃ (structure by analogy) and solid CuS from the Materials Project. The limit depends on how stable solid Ho₂S₃ really is, for which only a predicted structure was used.", "In that growth, with the Fermi level at the valence-band top, the formation energies, in the order in which the donors would pin it, are −0.39 eV for interstitial Cu (+), 0.56 eV for interstitial Ho (3+), 0.92 eV for Ho on Cu (2+), 1.86 eV for Cu on S (3+), 1.27 eV for the S vacancy (2+), 5.15 eV for Ho on S (5+), 2.09 eV for interstitial Ho (2+, spin 1/2), 2.55 eV for Cu on S (2+, spin 1/2), 5.23 eV for Ho on S (4+, spin 1/2), 4.65 eV for Ho on S (3+), 2.00 eV for S on Ho (+), 2.61 eV for Cu on S (+), 2.68 eV for the S vacancy (+, spin 1/2), 5.70 eV for Ho on S (2+, spin 1/2), 3.04 eV for Ho on Cu (+, spin 1/2) and 7.16 eV for Ho on S (+). Where a defect costs more at a greater charge, by these energies it never takes that charge with the Fermi level in the gap. For a lower form of Ho on S (5+) there is only a rough estimate from PBEsol, by which it would pin the Fermi level later. Interstitial Cu (+) has 3 S at 2.28 Å.", "n-type limit: 1.25 eV, counted from the conduction-band bottom into the gap. With the Fermi level there, the Cu vacancy (−) costs nothing. This is in the growth that favours n-type doping most, with chemical potentials, counted from the elements at 0 K, of −4.79 eV for Ho, 0.00 eV for Cu and −0.83 eV for S, in equilibrium with elemental Cu and solid Ho₂S₃ (structure by analogy).", "In that growth, with the Fermi level at the conduction-band bottom, the formation energies, in the order in which the acceptors would pin it, are −1.25 eV for the Cu vacancy (−), −1.97 eV for Cu on Ho (2−), −2.21 eV for the Ho vacancy (3−), −0.41 eV for Cu on Ho (−, spin 1/2), −0.98 eV for S on Ho (3−), −0.53 eV for S on Ho (5−), −0.25 eV for S on Ho (4−, spin 1/2), −0.08 eV for the Ho vacancy (2−, spin 1/2), 0.02 eV for interstitial S (2−), 0.42 eV for S on Ho (2−, spin 1/2), 0.65 eV for interstitial S (3−, spin 1/2), 2.64 eV for the S vacancy (3−, spin 1/2), 3.32 eV for Cu on S (3−), 2.24 eV for the S vacancy (2−), 1.20 eV for interstitial S (−, spin 1/2), 3.06 eV for Cu on S (2−, spin 1/2), 1.87 eV for S on Ho (−), 2.51 eV for the S vacancy (−, spin 1/2), 8.48 eV for Ho on S (3−), 3.26 eV for Cu on S (−), 7.54 eV for Ho on S (2−, spin 1/2) and 7.41 eV for Ho on S (−). Where a defect costs more at a greater charge, by these energies it never takes that charge with the Fermi level in the gap. Around the Cu vacancy (−), its 4 nearest S (at first 2.29 to 2.40 Å away) move about 0.05 Å outwards, and its 2 nearest Cu (at first 2.75 Å away) move about 0.05 Å inwards.", "S on Ho (3+), S on Ho (2+), S on Cu (3+), S on Cu (+) and S on Cu (2+) are left out, since each doesn't hold that charge here, and takes electrons from the valence band or from distant atoms. Ho on S (4−) is left out, since it doesn't hold that charge here, and gives electrons to the conduction band or to distant atoms. Whether a defect holds a charge was tested only in PBEsol or r²SCAN, so a state that is left out might be held with the Fermi level between r²SCAN's band edge and HSE06's. The p-type limit lies beyond r²SCAN's own band edge, so such a state could pin the Fermi level sooner. A hole or an electron in a wide orbital that is made of a band's own states is taken to move with that band's edge from r²SCAN to HSE06. The formation energies above include that change, which is 0.63 eV for the Ho vacancy (2−, spin 1/2) and 0.18 eV for Ho on S (3−)."]}, "run_times": {"this_property": ["Our DFT code, r²SCAN single point (16 atoms, 30 k-points): 13 s on 4 vCPUs (AMD EPYC).", "Our DFT code, HSE06 single point with band energies (16 atoms, 30 k-points, bands at 4 k-points): 3.0 min on 16 vCPUs (AMD EPYC).", "Our DFT code, r²SCAN single point with band energies (16 atoms, 64 k-points, bands at 4 k-points): 20 s on 4 vCPUs (AMD EPYC).", "Our DFT code, r²SCAN DFPT Γ-point phonons, permittivity and Born charges with their ground state (16 atoms, 48 k-points, 384-point k-mesh for the field's response in a reduced basis): 8.2 min on 16 vCPUs (AMD EPYC).", "pydefect, finite-size charge corrections, 134 runs: 2 to 4 s each on 4 vCPUs, summing to 5.0 min.", "Its runs, timed or not, include those on the perfect crystal, and any on an element, but not those behind its hull of competing phases."]}}